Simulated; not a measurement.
{"material": "amorphous SiO₂/largely crystalline HfO₂ with an oxide layer of 50% Mg and 50% Nb, at 10.9×10¹⁴ cations/cm²", "family": "thinner and thicker dipole layers between amorphous silica and largely crystalline hafnia", "design": {"dopant": "Mg", "codopant": "Nb", "share": 50, "cations": 12}, "added_cations_1e14_per_cm2": {"Mg": 5.44, "Nb": 5.44}, "method": "Learned potentials made this structure. NEP89 quenched the two films, and PET-MAD relaxed them, and then, with every mass set to 25 u, melted the middle of the stack at 5000 K, held it at 3200 K for 4.5 ps, cooled it to 1400 K in 9 ps and then to 100 K, and relaxed it. r²SCAN at 500 eV (PAW, Γ point, dipole correction) then relaxed it for up to 12 steps, towards 0.12 eV/Å. Atoms tagged 0 stayed where the potentials put them, and those tagged 2 moved as one body. The undoped stacks' and crystalline oxides' values were calculated beforehand in the DFT code, with the same PAW files. A threshold shift is the vacuum step of a blank, which is the same stack with a layer of HfO₂, less this stack's. The blank's layer has as many cations as this one. What HSE06 adds to the blank is taken from a blank with eight. No cell was tested for whether bonds still join the silica to the hafnia.", "check_against_measurements": "At this dose the method failed its check. With La, Al and Y, mean shifts from the blank were 0.37 V off, where predicting no shift gives 0.29, though the three came out in the measured order. From the stack with no layer, which wasn't the check's zero, they were 0.20 V off. The measured values were interpolated or scaled from other doses, and the other elements and quantities are unchecked at this one. Measured with Mg alone, in other stacks: −0.2 V (Ritzenthaler et al., ICICDT 2015) and −0.5 V (Sato et al., VLSI Symposium 2008), both at unknown doses. No measured shift was compared for Nb.", "limits": "There is no silicon channel, gate metal or fixed charge, and the layer was put at the interface by hand. The potentials have no explicit long-range electrostatics. PET-MAD's energies favour large dipoles more than r²SCAN's do, so it probably exaggerates differences between layers. The slab's free faces can set its gap. The melt's height is fixed by an assumed volume for each oxide, which the added thickness mostly repeats.", "note": "This is one small glass. Its step scatters from glass to glass by 0.6 to 1.2 V, depending on the layer, so only the mean of many is a prediction. A state's shares are as the DFT code divides it among the atoms, and another division would give other shares.", "zero_of_the_shifts": "The blank only adds HfO₂ to HfO₂, which should shift nothing, yet its vacuum step lies 0.41 ± 0.05 V from that of the stack with no layer, for an unknown cause. So the zero of these shifts is unsure by about that much, and those from the blank were mostly more negative than the measured ones. This layer's mean shift is negative from the blank and positive from the stack with no layer, so the calculation doesn't show which way it moves a threshold.", "threshold_shift_of_all_cells_V": {"mean": -0.16, "standard_error": 0.075, "cells": 128, "mean_from_the_stack_with_no_layer": 0.25}, "r2SCAN": {"vacuum_step_hafnia_less_silica_eV": -1.626, "slab_gap_eV": 2.995, "highest_filled_state_shares": {"O": 0.94, "Si": 0.03, "Hf": 0.0, "Mg": 0.02, "Nb": 0.0}, "lowest_empty_state_shares": {"O": 0.31, "Si": 0.01, "Hf": 0.03, "Mg": 0.0, "Nb": 0.65}, "threshold_shift_V": 0.062, "largest_force_left_eV_per_angstrom": 0.058, "dopants": {"Mg": {"effective_coordination_number": 4.5, "oxygen_bond_angstrom": 2.039, "share_of_its_oxygens_on_Si": 0.35, "share_of_its_oxygens_on_Hf": 0.4}, "Nb": {"effective_coordination_number": 4.38, "oxygen_bond_angstrom": 1.911, "share_of_its_oxygens_on_Si": 0.38, "share_of_its_oxygens_on_Hf": 0.38}}, "Si_O_Si_bridges": 38, "oxygens_on_one_Si": 19, "O_O_bonds": 0}, "structure_from_the_learned_potentials": {"cell_angstrom": [10.5, 10.5, 30.0], "elements": "O O O O O O Si O O O O O Si Si O O Si O O Si O O Si Si O O O Si O Si Si O O O O O Si O O O Si O O Si Si Si O Si Si Si Si Si O O Si Si O O O O O Si O O Si O O O O O O O Hf O Hf Hf O Hf Hf Hf O Hf O O O O O O O Hf Hf O Hf Hf O O O O Hf O O O Hf O O O O Hf O O O O O Hf O O O Hf Hf Hf O Hf O O O Hf Hf O O O O O O O O O O Hf Hf O O O Hf O Mg O O O O Nb Nb O O O O O Mg Mg O Mg Nb O O Nb O Mg O Mg O O O Nb O O O O Nb", "tags": "110111010000111101000011111101010110011010100010111110011111100110000001211121212222122121212111212211212112111221112111122221221122122221211122111111111111111111111111111111111", "positions_angstrom": [[7.508, 2.839, 12.866], [0.174, 5.381, 11.522], [5.738, 10.232, 6.184], [3.238, 0.028, 12.268], [8.456, 5.501, 17.39], [4.433, 1.373, 10.338], [6.43, 6.566, 7.413], [9.487, 1.636, 14.053], [1.25, 0.537, 7.298], [0.655, 1.933, 5.177], [3.642, 8.702, 6.623], [6.142, 5.999, 8.934], [6.137, 3.467, 12.256], [3.75, 6.84, 10.458], [10.03, 1.333, 9.002], [4.222, 7.279, 13.771], [0.728, 7.141, 7.814], [2.22, 2.021, 9.312], [9.621, 7.134, 5.267], [8.644, 1.46, 8.152], [10.139, 5.967, 7.571], [3.02, 0.403, 5.505], [6.678, 9.852, 17.47], [7.146, 9.857, 12.571], [5.804, 10.335, 11.833], [8.66, 5.407, 9.847], [5.759, 4.843, 13.029], [0.516, 2.244, 14.131], [0.461, 9.756, 5.072], [4.588, 0.887, 11.862], [0.999, 1.764, 8.334], [4.984, 2.319, 12.56], [2.16, 6.698, 7.161], [0.603, 7.022, 9.448], [6.437, 3.956, 10.739], [4.944, 6.432, 6.698], [1.363, 0.512, 5.681], [7.822, 2.999, 8.798], [8.444, 10.026, 11.583], [7.773, 0.113, 7.926], [3.31, 0.805, 9.377], [8.379, 9.39, 5.755], [0.723, 9.141, 16.178], [7.14, 9.61, 6.812], [4.124, 10.233, 6.562], [3.674, 7.267, 7.334], [1.734, 4.126, 17.434], [10.28, 2.947, 6.162], [9.953, 6.3, 10.432], [9.704, 9.024, 11.877], [2.31, 9.468, 11.369], [7.336, 4.493, 9.488], [7.231, 2.357, 15.429], [0.056, 8.493, 7.218], [9.87, 8.713, 5.766], [2.703, 6.741, 14.118], [9.551, 8.874, 13.495], [0.709, 9.564, 11.641], [3.542, 8.957, 16.479], [9.334, 7.632, 11.153], [7.265, 0.316, 13.867], [9.252, 5.818, 6.215], [8.962, 2.128, 6.7], [5.207, 6.942, 11.302], [7.908, 1.791, 14.05], [9.746, 4.379, 5.571], [3.961, 7.389, 8.929], [6.796, 8.162, 7.476], [7.65, 5.815, 6.62], [4.055, 0.388, 8.056], [0.745, 3.134, 7.478], [2.492, 10.011, 9.852], [5.231, 6.711, 23.398], [8.75, 4.301, 21.094], [5.129, 0.494, 19.718], [8.659, 5.71, 19.571], [5.23, 2.827, 24.871], [6.939, 8.362, 20.78], [3.481, 4.123, 24.501], [1.774, 0.572, 19.531], [1.731, 2.828, 24.874], [6.982, 9.374, 24.499], [10.481, 0.344, 23.113], [6.981, 2.873, 22.917], [6.488, 8.605, 16.531], [5.233, 8.079, 24.869], [5.231, 0.02, 24.923], [3.604, 1.978, 19.37], [3.479, 2.872, 22.916], [1.62, 5.709, 19.365], [3.481, 9.374, 24.499], [5.208, 9.546, 21.167], [6.979, 4.123, 24.501], [10.478, 3.197, 20.833], [8.607, 2.692, 17.851], [1.708, 4.291, 20.968], [3.481, 0.345, 23.109], [6.444, 9.496, 19.05], [8.729, 6.71, 23.399], [10.484, 8.124, 22.912], [8.633, 9.604, 20.616], [8.785, 1.768, 21.164], [10.481, 9.371, 24.5], [1.775, 1.74, 21.249], [3.482, 5.596, 23.112], [10.25, 7.147, 19.307], [5.23, 1.772, 21.316], [1.73, 6.709, 23.397], [0.129, 1.887, 19.289], [1.795, 7.043, 17.81], [6.905, 1.646, 19.388], [8.731, 8.078, 24.87], [8.73, 0.02, 24.928], [6.988, 3.139, 20.845], [5.372, 6.311, 17.33], [3.507, 4.68, 19.173], [10.482, 2.871, 22.919], [8.946, 0.765, 19.279], [10.379, 8.488, 20.801], [3.491, 3.293, 20.896], [8.078, 0.192, 17.443], [5.232, 1.46, 23.398], [3.482, 8.123, 22.914], [1.731, 5.269, 24.924], [5.23, 5.269, 24.926], [5.328, 5.742, 19.506], [1.731, 1.46, 23.401], [8.732, 2.829, 24.874], [2.993, 6.2, 15.664], [5.227, 4.299, 21.065], [8.727, 5.269, 24.927], [6.98, 5.596, 23.111], [1.8, 6.965, 21.054], [6.984, 8.124, 22.913], [1.73, 8.078, 24.868], [6.983, 0.348, 23.111], [1.732, 0.019, 24.926], [3.441, 8.437, 20.806], [10.48, 4.123, 24.503], [3.885, 7.3, 19.164], [5.284, 6.965, 21.22], [8.676, 7.057, 21.284], [8.733, 1.461, 23.402], [10.479, 5.596, 23.113], [0.053, 8.3, 17.75], [9.004, 7.879, 16.438], [2.194, 5.337, 13.498], [1.653, 9.522, 20.998], [6.926, 8.302, 12.989], [6.867, 2.232, 17.272], [3.203, 2.917, 17.48], [3.492, 3.039, 15.733], [10.248, 6.208, 14.747], [10.403, 4.601, 19.17], [1.519, 1.13, 14.588], [5.594, 0.597, 17.364], [2.142, 10.453, 15.919], [1.934, 4.439, 11.662], [0.297, 3.55, 15.198], [0.059, 4.838, 13.43], [7.313, 6.785, 16.56], [5.353, 3.224, 17.596], [7.077, 7.041, 19.23], [10.353, 8.017, 14.925], [6.974, 4.517, 19.35], [10.088, 3.887, 17.141], [6.961, 6.352, 14.854], [2.121, 4.384, 15.334], [2.234, 1.236, 17.492], [1.677, 7.955, 14.037], [2.869, 7.954, 11.34], [3.607, 7.329, 17.156], [3.175, 5.385, 10.594], [0.083, 9.863, 19.028], [3.452, 9.906, 19.318], [0.885, 3.093, 12.787], [5.82, 6.754, 13.042]]}, "structure_after_r2SCAN": {"cell_angstrom": [10.5, 10.5, 30.0], "elements": "O O O O O O Si O O O O O Si Si O O Si O O Si O O Si Si O O O Si O Si Si O O O O O Si O O O Si O O Si Si Si O Si Si Si Si Si O O Si Si O O O O O Si O O Si O O O O O O O Hf O Hf Hf O Hf Hf Hf O Hf O O O O O O O Hf Hf O Hf Hf O O O O Hf O O O Hf O O O O Hf O O O O O Hf O O O Hf Hf Hf O Hf O O O Hf Hf O O O O O O O O O O Hf Hf O O O Hf O Mg O O O O Nb Nb O O O O O Mg Mg O Mg Nb O O Nb O Mg O Mg O O O Nb O O O O Nb", "tags": "110111010000111101000011111101010110011010100010111110011111100110000001211121212222122121212111212211212112111221112111122221221122122221211122111111111111111111111111111111111", "positions_angstrom": [[7.605, 2.899, 12.978], [0.199, 5.629, 11.699], [5.738, 10.232, 6.184], [3.42, 0.091, 12.315], [8.594, 5.839, 17.564], [4.491, 1.434, 10.334], [6.43, 6.566, 7.413], [9.622, 1.826, 14.26], [1.25, 0.537, 7.298], [0.655, 1.933, 5.177], [3.642, 8.702, 6.623], [6.142, 5.999, 8.934], [6.269, 3.571, 12.339], [3.841, 6.888, 10.491], [10.028, 1.334, 9.0], [4.43, 7.448, 13.825], [0.728, 7.141, 7.814], [2.23, 2.016, 9.3], [9.621, 7.134, 5.267], [8.644, 1.46, 8.152], [10.139, 5.967, 7.571], [3.02, 0.403, 5.505], [6.852, 10.164, 17.674], [7.313, 10.032, 12.659], [6.029, 10.586, 11.871], [8.717, 5.469, 9.902], [5.984, 4.979, 13.113], [0.623, 2.518, 14.343], [0.461, 9.756, 5.072], [4.717, 1.018, 11.871], [0.999, 1.764, 8.334], [5.06, 2.469, 12.563], [2.16, 6.698, 7.161], [0.648, 7.015, 9.447], [6.564, 4.026, 10.817], [4.944, 6.432, 6.698], [1.363, 0.512, 5.681], [7.852, 3.048, 8.807], [8.669, 10.184, 11.764], [7.773, 0.113, 7.926], [3.355, 0.841, 9.393], [8.379, 9.39, 5.755], [0.929, 9.452, 16.283], [7.14, 9.61, 6.812], [4.124, 10.233, 6.562], [3.674, 7.267, 7.334], [1.824, 4.581, 17.688], [10.28, 2.947, 6.162], [9.988, 6.403, 10.484], [9.843, 9.065, 11.956], [2.454, 9.527, 11.457], [7.4, 4.534, 9.517], [7.341, 2.496, 15.566], [0.056, 8.493, 7.218], [9.87, 8.713, 5.766], [2.899, 7.014, 14.236], [9.708, 8.668, 13.537], [0.858, 9.592, 11.763], [3.759, 9.334, 16.641], [9.365, 7.803, 11.067], [7.443, 0.414, 14.013], [9.252, 5.818, 6.215], [8.962, 2.128, 6.7], [5.325, 7.011, 11.312], [8.04, 1.915, 14.198], [9.746, 4.379, 5.571], [3.961, 7.389, 8.929], [6.796, 8.162, 7.476], [7.65, 5.815, 6.62], [4.055, 0.388, 8.056], [0.745, 3.134, 7.478], [2.576, 10.052, 9.932], [5.394, 7.118, 23.584], [8.885, 4.678, 21.299], [5.283, 0.865, 19.905], [8.795, 6.077, 19.774], [5.393, 3.234, 25.058], [7.104, 8.742, 20.974], [3.643, 4.53, 24.688], [1.933, 0.957, 19.722], [1.894, 3.234, 25.06], [7.145, 9.781, 24.685], [10.644, 0.751, 23.299], [7.143, 3.28, 23.103], [6.686, 8.922, 16.722], [5.396, 8.486, 25.055], [5.393, 0.426, 25.11], [3.76, 2.361, 19.563], [3.642, 3.279, 23.103], [1.721, 6.028, 19.47], [3.644, 9.78, 24.685], [5.369, 9.942, 21.362], [7.141, 4.53, 24.688], [10.618, 3.568, 21.018], [8.72, 3.018, 17.992], [1.85, 4.683, 21.11], [3.644, 0.752, 23.296], [6.599, 9.839, 19.254], [8.892, 7.116, 23.586], [10.647, 8.531, 23.099], [8.814, 9.964, 20.796], [8.93, 2.146, 21.35], [10.644, 9.778, 24.686], [1.936, 2.143, 21.437], [3.645, 6.003, 23.298], [10.406, 7.485, 19.445], [5.39, 2.168, 21.498], [1.893, 7.116, 23.583], [0.268, 2.239, 19.487], [2.015, 7.452, 18.013], [7.059, 2.001, 19.566], [8.894, 8.485, 25.056], [8.893, 0.427, 25.114], [7.131, 3.511, 21.02], [5.56, 6.658, 17.489], [3.675, 5.056, 19.322], [10.645, 3.278, 23.106], [9.097, 1.104, 19.477], [10.584, 8.828, 20.961], [3.646, 3.687, 21.072], [8.256, 0.49, 17.657], [5.395, 1.867, 23.585], [3.645, 8.529, 23.101], [1.893, 5.676, 25.111], [5.393, 5.676, 25.112], [5.489, 6.13, 19.689], [1.894, 1.866, 23.587], [8.895, 3.235, 25.06], [3.174, 6.595, 15.823], [5.379, 4.696, 21.246], [8.89, 5.676, 25.114], [7.142, 6.002, 23.298], [1.942, 7.369, 21.2], [7.147, 8.531, 23.1], [1.893, 8.484, 25.054], [7.146, 0.754, 23.297], [1.895, 0.426, 25.113], [3.606, 8.811, 20.977], [10.643, 4.53, 24.689], [4.128, 7.718, 19.326], [5.438, 7.356, 21.421], [8.861, 7.436, 21.471], [8.896, 1.868, 23.588], [10.641, 6.002, 23.3], [0.225, 8.672, 17.896], [9.206, 8.16, 16.528], [2.335, 5.617, 13.66], [1.814, 9.924, 21.197], [7.041, 8.462, 12.979], [7.001, 2.531, 17.42], [3.338, 3.343, 17.654], [3.5, 3.541, 15.916], [10.792, 6.392, 15.215], [10.493, 4.931, 19.358], [1.686, 1.445, 14.763], [5.764, 0.901, 17.558], [2.34, 10.811, 16.102], [1.998, 4.667, 11.869], [0.358, 3.791, 15.428], [0.17, 5.143, 13.64], [7.483, 7.097, 16.668], [5.476, 3.532, 17.706], [7.23, 7.403, 19.451], [10.633, 8.231, 15.099], [7.122, 4.87, 19.522], [10.139, 4.25, 17.312], [7.162, 6.611, 14.976], [2.035, 4.902, 15.634], [2.402, 1.637, 17.671], [1.909, 8.261, 14.122], [3.008, 8.012, 11.4], [3.812, 7.706, 17.315], [3.26, 5.444, 10.699], [0.267, 10.205, 19.198], [3.604, 10.285, 19.511], [0.934, 3.389, 13.002], [5.98, 6.894, 13.035]]}, "run_times": ["melt and quench of 2 cells with the learned potential PET-MAD, 64 runs (177 atoms): 2,523 to 6,088 s each on 4 vCPUs (AMD EPYC, Intel Xeon).", "r²SCAN relaxation, 128 runs (177 atoms): 108 to 919 s each on 16 vCPUs (AMD EPYC, Intel Xeon).", "HSE06 single point, 4 runs (177 atoms): 481 to 632 s each on 16 vCPUs (AMD EPYC)."]}